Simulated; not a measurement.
{"formula": "SrCa2ZnSe4", "space_group": "Cmcm", "property": "lattice thermal conductivity", "of": {"temperature_K": 300}, "method": {"name": "harmonic phonons by finite displacements in r²SCAN+rVV10", "program": "Our DFT code for the forces and phonopy 4.13 for the interpolation, with our own scripts for the force constants and sums", "known_error": "In our tests of r²SCAN, 11 of 136 crystals with a measured structure had an imaginary mode, and in 7 crystals whose lowest mode was at 20i to 73i cm⁻¹, VASP's lay within 9 cm⁻¹ of it."}, "notes": ["The remaining notes are on the crystal's structure and ground state.", "The gap in r²SCAN+rVV10 is typically 20 to 30% too narrow, by our tests."], "caution": "Some of these results are doubtful; see the notes after them.", "values": {"conductivity_W_per_m_K": null}, "structure": {"cell": {"a": 4.128, "b": 13.874, "c": 14.477}, "sites": [["Sr", "4c", 0, 0.1176, 0.25], ["Ca", "8f", 0, 0.3697, 0.0544], ["Zn", "4c", 0, 0.8434, 0.25], ["Se", "4a", 0, 0, 0], ["Se", "4c", 0, 0.445, 0.25], ["Se", "8f", 0, 0.2695, 0.6224]], "relaxed_in": "r²SCAN+rVV10", "starting_structure": "a calculated one from the Alexandria database"}, "ground_state": {"method": "r²SCAN+rVV10", "program": "our DFT code", "energy_above_hull_meV_per_atom": 68, "magnetic_order": "none"}, "notes_on_the_results": {"notes": ["No conductivity was calculated, since the Boltzmann equation needs every phonon to be real.", "There are imaginary modes at 6 of the 6 wavevectors that were calculated. The lowest calculated mode is 41i cm⁻¹ at Γ. It has 64% of its kinetic energy on Se and 32% on Sr. Se moves furthest. So the crystal would distort at 0 K, unless zero-point motion prevents it. Heat can make such a structure stable, which harmonic phonons can't show."]}, "run_times": {"this_property": ["Our DFT code, r²SCAN+rVV10 single point, 71 runs: from 14 s (16 atoms, 64 k-points) to 66 s (32 atoms, 32 k-points) on 16 vCPUs, summing to 41 min.", "Our DFT code, r²SCAN DFPT permittivity and Born charges with their ground state (16 atoms, 48 k-points, further k-points of its own for the field's response): 56 s on 16 vCPUs (Intel Xeon).", "phonopy, phonon spectrum and thermal properties from given force constants (16 atoms): 2 s on 4 vCPUs (AMD EPYC).", "phonopy, phonon density of states from given force constants (16 atoms): 1 s on 4 vCPUs (AMD EPYC).", "Together these used 11 vCPU-hours."]}}